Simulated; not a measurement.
{"formula": "SrLaAlO4", "space_group": "I4mm", "property": "second-order optical susceptibility", "method": {"name": "r²SCAN perturbation theory to third order, for the electrons at low frequency with the ions held", "program": "The DFT code, with our own scripts for the figures over directions", "known_error": "In our tests on 17 crystals with gaps over 1.5 eV in r²SCAN, a main entry was typically 15% from the one measured with infrared light and at worst 3 times it, in NaNO₂, and small entries were far rougher."}, "notes": ["The response has local fields but no excitons, and keeps r²SCAN's own gap, which is about 3.6 eV on its k-mesh, though a mesh can miss the band edges.", "d is half of χ⁽²⁾, in Voigt's notation with x, y and z along a, b and c. Symmetry, and Kleinman's at low frequency, gives the entries that aren't listed, and all change sign in the inverted crystal.", "A powder's d is Kurtz and Perry's root mean square over orientations, which ignores phase matching. The largest d is a size, without its sign.", "The remaining notes are on the crystal's structure and ground state.", "The gap in r²SCAN is typically 20 to 30% too narrow, by our tests."], "values": {"powder_d_pm_per_V": 2.28, "largest_d_with_pump_and_harmonic_polarised_alike_pm_per_V": 3.39, "light_polarised_for_that_d": "along c", "d_pm_per_V": {"d33": 3.39, "d31": -2.29}, "refractive_indices_for_light_polarised": {"across c": 1.996, "along c": 2.013}, "miller_ratio_pm_per_V": 0.084}, "measured": ["Measured on SrLaAlO4 (alloy, I4/mmm): refractive index 1.9754 (in the basal plane, ellipsometry at 488 nm).", "Measured on SrLaAlO4 (alloy, I4/mmm): refractive index 1.996 (along c, ellipsometry at 488 nm)."], "structure": {"cell": {"a": 3.766, "c": 12.512}, "sites": [["Sr", "2a", 0, 0, 0], ["La", "2a", 0, 0, 0.2838], ["Al", "2a", 0, 0, 0.6365], ["O", "2a", 0, 0, 0.4795], ["O", "2a", 0, 0, 0.8028], ["O", "4b", 0, 0.5, 0.1461]], "relaxed_in": "r²SCAN", "starting_structure": "a calculated one from the Materials Project"}, "ground_state": {"method": "r²SCAN", "program": "dft", "energy_above_hull_meV_per_atom": 5, "magnetic_order": "none"}, "notes_on_the_results": {"notes": ["Miller's ratio is the powder's d over the cube of the mean linear susceptibility. The run bounds its own numerical error at 0.01 pm/V in an entry of d.", "The remaining notes are on the crystal's structure and ground state.", "The crystal lies 5 meV per atom above another structure of this formula, one from our own calculations in space group C2/m."]}, "run_times": {"this_property": ["r²SCAN DFPT Raman tensors and χ⁽²⁾ with their ground state (7 atoms, 4×4×4 k-mesh, 6×6×6 k-mesh for the density and further k-points of its own for the field's response): 13 s on 16 vCPUs (AMD EPYC)."]}}